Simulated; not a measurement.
{"formula": "BaPtBr4", "space_group": "I-4m2", "property": "electric field gradients and quadrupole couplings", "method": {"name": "r²SCAN+rVV10", "program": "dft", "known_error": "In our tests on 74 crystals, 83 quadrupole couplings of various elements lay typically 10% from the measured ones, and within 25% four times in five, though small ones can be far off."}, "notes": ["The gradients are for atoms at rest. Vzz is the tensor's principal value of largest size. A coupling is the size of eQVzz/h, for the isotope's tabulated quadrupole moment Q (Stone, IAEA, INDC(NDS)-0833, 2021).", "Spin–orbit coupling is left out, which can move the gradients at and beside Pt. In our tests it moved some heavy elements' by next to nothing, and Bi's in Bi₂Se₃ by over half.", "The remaining notes are on the crystal's structure and ground state.", "In our tests on compounds of Rh, Ir, Pd, Pt or Au with oxygen or a halogen, the gap in r²SCAN+rVV10 was typically 30 to 50% narrower than HSE06's, which may itself be too wide.", "With spin–orbit coupling a gap in r²SCAN+rVV10 is usually too narrow, so it needn't be nearer the real one than the gap without."], "values": {"sites": {"Ba": {"Vzz_1e21_V_per_m2": -3.15, "asymmetry": 0.0, "isotope": "137Ba", "quadrupole_coupling_size_MHz": 17.9, "highest_NQR_line_MHz": 8.97}, "Pt": {"Vzz_1e21_V_per_m2": null}, "Br": {"Vzz_1e21_V_per_m2": 40.4, "asymmetry": 0.45, "Vzz_axis": "at right angles to c (towards a neighbouring Pt)", "isotope": "79Br", "quadrupole_coupling_size_MHz": 302, "highest_NQR_line_MHz": 156}}}, "structure": {"cell": {"a": 7.313, "c": 8.057}, "sites": [["Ba", "2a", 0, 0, 0], ["Pt", "2c", 0, 0.5, 0.25], ["Br", "8h", 0.2367, 0.7367, 0.25]], "relaxed_in": "r²SCAN+rVV10", "starting_structure": "a calculated one from the Alexandria database"}, "ground_state": {"method": "r²SCAN+rVV10", "program": "dft", "energy_above_hull_meV_per_atom": 101, "magnetic_order": "none"}, "notes_on_the_results": {"notes": ["In 10²¹ V/m², Vzz comes out as −16.9 (asymmetry 0.00) at Pt. That isn't given as a value, since it's what is left of large parts that cancel, on which our codes have disagreed.", "By Löwdin's projections, Br's p orbital along the axis of Vzz holds 1.56 electrons, and the two across it 1.88 each on average. These counts move charge from anions to cations, so they compare only between sites with like neighbours, and to about 0.03 electron. In our tests such counts followed large changes of a gradient, but not always those of about 10%."]}, "run_times": {"this_property": ["r²SCAN+rVV10 single point with electric field gradients (6 atoms, 192 k-points): 18 s on 4 vCPUs (Intel Xeon).", "r²SCAN+rVV10 single point (6 atoms, 192 k-points): 23 s on 4 vCPUs (Intel Xeon).", "Together these used 2.7 vCPU-minutes."]}}